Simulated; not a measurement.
{"formula": "Na2ZnS2", "space_group": "P2_1/c", "property": "effective masses", "method": {"name": "r²SCAN without spin–orbit coupling or phonons, as the bare bands' conductivity masses, averaged over each edge's carriers at 300 K", "program": "The DFT code and BoltzTraP2 26.3.1", "known_error": "In our tests against HSE06 with spin–orbit coupling, r²SCAN's mean masses were 8% off for the electrons of 12 semiconductors and 13% off for the holes of nine, which were mostly too light."}, "notes": ["A carrier's mass is the harmonic mean over directions.", "The distance to the next band is the least at one k-point, among the states within 0.1 eV of the edge.", "The remaining notes are on the crystal's structure and ground state.", "The gap in r²SCAN is typically 20 to 30% too narrow, by our tests."], "structure": {"cell": {"a": 8.817, "b": 7.032, "c": 6.821, "beta": 93.89}, "sites": [["Na", "4e", 0.0508, 0.2365, 0.0114], ["Na", "4e", 0.3232, 0.6718, 0.9516], ["Zn", "4e", 0.3718, 0.0954, 0.8457], ["S", "4e", 0.146, 0.543, 0.2477], ["S", "4e", 0.4123, 0.1116, 0.1956]], "relaxed_in": "r²SCAN", "starting_structure": "a calculated one from the Alexandria database"}, "values": {"electron_mass_mₑ": 0.28, "electron_masses_by_direction_mₑ": {"at 7° from a": 0.3, "across that direction": 0.27}, "electron_density_of_states_mass_mₑ": 0.27, "effective_density_of_conduction_states_at_300_K_per_cm3": 3.6e+18, "conduction_bottom_at": "Γ", "distance_to_the_next_conduction_band_eV": 1.09, "hole_mass_mₑ": 1.7, "hole_masses_by_direction_mₑ": {"at 13° from [101]": 1.0, "along b": 2.4, "at 2° from [10−1]": 2.8}, "hole_density_of_states_mass_mₑ": 1.9, "effective_density_of_valence_states_at_300_K_per_cm3": 6.8e+19, "valence_top_at": "Γ", "distance_to_the_next_valence_band_eV": 0.0}, "ground_state": {"method": "r²SCAN", "program": "dft", "energy_above_hull_meV_per_atom": 5, "magnetic_order": "none"}, "run_times": {"this_property": ["r²SCAN single point with band energies, 6 runs (20 atoms, 24 k-points): from 4 s (bands at 42 k-points) to 26 s (bands at 255 k-points) on 16 vCPUs, summing to 72 s.", "BoltzTraP2, band interpolation and Boltzmann transport (20 atoms, 7 bands, 687 irreducible k-points): 18 s on 4 vCPUs (AMD EPYC).", "Together these used 20 vCPU-minutes."]}}